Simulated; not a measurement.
{"formula": "BaCO3", "space_group": "R3m", "property": "Seebeck coefficient against doping and temperature", "of": {"carriers": "holes"}, "method": {"name": "Boltzmann equation at a constant relaxation time, on r²SCAN's bands with spin–orbit coupling", "program": "The DFT code and BoltzTraP2 26.3.1", "known_error": "In our only tests with gaps over 1 eV in r²SCAN, on three oxides and TiCoSb, whose gaps reach 2.2 eV, it fell short of all 14 measured coefficients, typically by a third."}, "notes": ["BoltzTraP2 interpolated the bands from 117 k-points that symmetry leaves distinct, and misses further points near the edges by about 1 meV.", "Each mass is that of one parabolic band with as many holes and the same conductivity or Seebeck coefficient.", "The values without an axis are for grains of all orientations side by side.", "While one sign of carrier conducts, the coefficient depends on how the relaxation time changes with energy, and not on its length. The second set of values has scattering in proportion to the density of states, which in doped crystals missed measurements by more, nearly always falling short, and sometimes had the wrong sign.", "Doping only moves the Fermi level in the static crystal's bands, which is crude at 10²¹ per cm³. Phonon drag and polarons are left out, and whether the crystal can be so doped or so heated isn't calculated.", "The remaining notes are on the crystal's structure and ground state.", "A real form can lie above another if it is made at high pressure or temperature. DFT can also misrank two forms, as r²SCAN puts rutile above anatase, and hcp Co above bcc.", "The gap in r²SCAN is typically 20 to 30% too narrow, by our tests."], "caution": "Some of these results are doubtful; see the notes after them.", "structure": {"cell": {"a": 5.359, "c": 9.034}, "sites": [["Ba", "3a", 0, 0, 0], ["C", "3a", 0, 0, 0.4413], ["O", "9b", 0.1388, 0.8612, 0.4384]], "relaxed_in": "r²SCAN", "starting_structure": "a calculated one from the Materials Project"}, "values": {"net_doping_per_cm3": [1e+18, 1e+19, 1e+20, 1e+21], "seebeck_coefficient_microvolt_per_K": {"300 K": [647, 449, 256, 98], "600 K": [743, 545, 348, 166], "900 K": [793, 594, 397, 205]}, "seebeck_coefficient_with_scattering_by_density_of_states_microvolt_per_K": {"300 K": [592, 395, 205, 57], "600 K": [683, 484, 289, 111], "900 K": [734, 536, 338, 150]}, "seebeck_coefficient_by_axis_microvolt_per_K": {"a": {"300 K": [648, 450, 256, 98], "600 K": [744, 545, 349, 166], "900 K": [793, 595, 397, 205]}, "c": {"300 K": [644, 446, 252, 91], "600 K": [736, 537, 341, 159], "900 K": [791, 593, 396, 207]}}, "conductivity_over_relaxation_time_1e18_per_ohm_m_s": {"300 K": [0.01, 0.1, 1.0, 9.6], "600 K": [0.0095, 0.095, 0.94, 9.0], "900 K": [0.0085, 0.085, 0.85, 8.1]}, "conductivity_over_relaxation_time_by_axis_1e18_per_ohm_m_s": {"a": {"300 K": [0.014, 0.14, 1.4, 13], "600 K": [0.013, 0.13, 1.3, 12], "900 K": [0.012, 0.12, 1.2, 11]}, "c": {"300 K": [0.0031, 0.031, 0.31, 2.8], "600 K": [0.0028, 0.028, 0.27, 2.5], "900 K": [0.0024, 0.024, 0.24, 2.3]}}, "fermi_level_below_the_valence_band_top_eV": {"300 K": [-0.13, -0.07, 0.0, 0.1], "600 K": [-0.32, -0.2, -0.07, 0.07], "900 K": [-0.53, -0.35, -0.17, 0.03]}, "conductivity_mass_in_electron_masses": {"300 K": [2.8, 2.8, 2.8, 2.9], "600 K": [3.0, 3.0, 3.0, 3.1], "900 K": [3.3, 3.3, 3.3, 3.5]}, "seebeck_mass_in_electron_masses": {"300 K": [3.3, 3.3, 3.3, 3.5], "600 K": [3.5, 3.5, 3.5, 3.5], "900 K": [3.4, 3.4, 3.4, 3.4]}, "highest_power_factor_over_relaxation_time_1e10_W_per_m_K2_s": {"300 K": 9.3, "600 K": 25, "900 K": 34}, "doping_at_that_power_factor_per_cm3": {"300 K": 7e+20, "600 K": 1e+21, "900 K": 1e+21}, "seebeck_coefficient_at_that_power_factor_microvolt_per_K": {"300 K": 121, "600 K": 166, "900 K": 205}, "gap_of_these_bands_eV": 5.21}, "ground_state": {"method": "r²SCAN", "program": "dft", "energy_above_hull_meV_per_atom": 21, "magnetic_order": "none"}, "notes_on_the_results": {"notes": ["The bands have a gap of 5.21 eV, against a gap of 5.21 eV without spin–orbit coupling.", "Within 0.3 eV of their top, the valence bands have maxima at the zone-boundary point k = (0, 0, 1.5) (one valley). Here k is in the reciprocal axes of the conventional cell. Valleys with a barrier of under 15 meV between them count as one.", "The highest power factor is sought among the dopings of 10¹⁷ to 10²¹ per cm³ that give the coefficient the carriers' own sign, and leave the Fermi level within 0.5 eV of the gap. At 600 and 900 K it is still rising at one of those limits.", "The remaining notes are on the crystal's structure and ground state.", "The crystal lies 21 meV per atom above another structure of this formula, a measured one (COD 9013804) in space group Pnma."]}, "run_times": {"this_property": ["r²SCAN+SOC single point with band energies (5 atoms, 175 k-points, bands at 58 k-points): 18 s on 4 vCPUs (AMD EPYC).", "r²SCAN+SOC single point with band energies (5 atoms, 175 k-points, bands at 99 k-points): 8 s on 16 vCPUs (AMD EPYC).", "BoltzTraP2, band interpolation and Boltzmann transport (5 atoms, 8 bands, 117 irreducible k-points): 8 s on 4 vCPUs (AMD EPYC).", "BoltzTraP2, band interpolation and search for valleys (5 atoms, 8 bands, 117 irreducible k-points): 4 s on 4 vCPUs (AMD EPYC).", "Together these used 4.1 vCPU-minutes."]}}